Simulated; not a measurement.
{"material": "amorphous SiO₂/largely crystalline HfO₂ with an oxide layer of 50% Ga and 50% Ta", "family": "dipole layers between amorphous silica and largely crystalline hafnia", "design": {"dopant": "Ta", "codopant": "Ga", "share": 50}, "added_cations_1e14_per_cm2": {"Ga": 3.63, "Ta": 3.63}, "method": "Learned potentials made this structure. NEP89 quenched the two films, and PET-MAD relaxed them, and then, with every mass set to 25 u, melted the middle of the stack at 5000 K, held it at 3200 K for 4.5 ps, cooled it to 1400 K in 9 ps and then to 100 K, and relaxed it. r²SCAN at 500 eV (PAW, Γ point, dipole correction) then relaxed it for up to 12 steps, towards 0.12 eV/Å. Atoms tagged 0 stayed where the potentials put them, and those tagged 2 moved as one body. The undoped stacks' and crystalline oxides' values were calculated beforehand in the DFT code, with the same PAW files. A threshold shift is the vacuum step of a blank, which is the same stack with a layer of HfO₂, less this stack's.", "check_against_measurements": "This method missed its check: for six elements, differences between mean shifts were 0.32 V off, where 0.25 was allowed and predicting no change gives 0.44. That supports a large change's direction, and not its size. The other quantities are unchecked. No measured shift was compared for Ga.", "limits": "There is no silicon channel, gate metal or fixed charge, and the layer was put at the interface by hand. The potentials have no explicit long-range electrostatics. PET-MAD's energies favour large dipoles more than r²SCAN's do, so it probably exaggerates differences between layers. The slab's free faces can set its gap. The melt's height is fixed by an assumed volume for each oxide, which the added thickness mostly repeats.", "note": "This is one small glass. Its step scatters from glass to glass by 0.6 to 1.2 V, depending on the layer, so only the mean of many is a prediction. A state's shares are as the DFT code divides it among the atoms, and another division would give other shares.", "zero_of_the_shifts": "The blank only adds HfO₂ to HfO₂, which should shift nothing, yet its vacuum step lies 0.26 ± 0.05 V from that of the stack with no layer, for an unknown cause. So the zero of these shifts is unsure by about that much, and those from the blank were mostly more negative than the measured ones.", "threshold_shift_of_all_cells_V": {"mean": 0.022, "standard_error": 0.058, "cells": 127, "mean_from_the_stack_with_no_layer": 0.29}, "r2SCAN": {"vacuum_step_hafnia_less_silica_eV": -1.111, "slab_gap_eV": 3.701, "highest_filled_state_shares": {"O": 0.95, "Si": 0.0, "Hf": 0.05, "Ga": 0.0, "Ta": 0.0}, "lowest_empty_state_shares": {"O": 0.33, "Si": 0.01, "Hf": 0.1, "Ga": 0.01, "Ta": 0.55}, "threshold_shift_V": 0.227, "largest_force_left_eV_per_angstrom": 0.089, "dopants": {"Ga": {"effective_coordination_number": 4.29, "oxygen_bond_angstrom": 1.902, "share_of_its_oxygens_on_Si": 0.14, "share_of_its_oxygens_on_Hf": 0.43}, "Ta": {"effective_coordination_number": 4.45, "oxygen_bond_angstrom": 1.918, "share_of_its_oxygens_on_Si": 0.22, "share_of_its_oxygens_on_Hf": 0.5}}, "Si_O_Si_bridges": 44, "oxygens_on_one_Si": 8, "O_O_bonds": 0}, "structure_from_the_learned_potentials": {"cell_angstrom": [10.5, 10.5, 29.0], "elements": "O Si O O O O Si O O O Si O O Si O O Si Si Si O O Si O O O Si Si O Si O O O Si O O Si Si O O Si O Si O Si O O O O Si Si O O Si O O Si O O Si O O O O O O O Si O O O Si O O O Hf O O O O O Hf O O Hf O O Hf O O O Hf O O O Hf O O O Hf O Hf O O O O O O O O O O O Hf O O Hf Hf Hf O O Hf O O Hf Hf Hf Hf Hf Hf Hf O O O Hf Hf Hf O O O O O O Hf O O O Ga Ta O O O Ta O O O O Ta Ga O Ga O O O Ta O O O Ga", "tags": "010010001011001101110100101100110100100110001000000100100001011101101111112212221112112212212112212111222112122222112122222121222111111121111212111111111111111111111111", "positions_angstrom": [[7.891, 5.193, 6.34], [8.734, 1.979, 11.156], [6.822, 0.282, 8.07], [1.609, 0.13, 8.02], [1.723, 2.113, 10.217], [0.536, 1.276, 5.899], [8.693, 3.921, 7.004], [8.406, 7.182, 8.041], [3.618, 9.144, 11.657], [0.491, 7.145, 7.933], [8.912, 4.755, 10.082], [7.889, 1.769, 9.821], [2.058, 3.404, 5.39], [9.74, 7.282, 8.98], [9.841, 6.098, 10.093], [6.944, 8.755, 9.978], [4.563, 2.6, 8.278], [2.298, 8.372, 11.229], [2.084, 7.874, 14.161], [7.423, 5.25, 10.416], [5.439, 8.671, 7.773], [10.266, 10.112, 10.356], [3.94, 5.146, 5.251], [1.858, 6.798, 5.66], [2.456, 4.791, 9.695], [4.308, 0.776, 5.95], [5.97, 5.62, 10.995], [1.18, 9.537, 10.922], [6.03, 9.64, 8.924], [7.02, 7.79, 5.867], [6.086, 9.656, 12.247], [4.296, 1.085, 12.352], [7.302, 1.797, 8.336], [9.662, 8.765, 9.675], [4.41, 7.724, 5.505], [0.564, 7.515, 6.337], [6.898, 8.4, 11.592], [9.622, 7.086, 5.709], [4.414, 2.258, 5.201], [2.744, 3.376, 10.498], [7.681, 2.218, 12.385], [1.221, 1.483, 8.822], [6.127, 2.892, 8.376], [3.434, 6.524, 5.987], [3.518, 8.485, 14.593], [3.928, 3.719, 7.324], [5.436, 10.142, 5.592], [4.317, 1.161, 7.542], [8.194, 6.815, 6.461], [3.628, 3.622, 5.735], [8.135, 2.38, 7.052], [6.779, 4.147, 16.433], [0.884, 2.815, 6.319], [3.536, 6.479, 7.597], [10.276, 0.858, 9.274], [1.424, 10.497, 6.398], [8.848, 4.271, 8.565], [2.868, 0.084, 5.662], [5.616, 8.594, 6.156], [9.436, 3.48, 10.989], [0.703, 9.109, 6.08], [6.008, 7.038, 11.754], [2.793, 3.485, 12.1], [5.016, 10.434, 9.936], [10.112, 3.799, 6.231], [4.077, 2.762, 9.793], [3.347, 6.099, 9.221], [1.507, 2.741, 7.835], [4.833, 5.752, 9.843], [9.5, 0.544, 11.531], [4.745, 10.273, 11.553], [2.642, 7.378, 9.983], [7.603, 8.673, 18.932], [8.264, 8.166, 12.422], [10.089, 0.7, 22.269], [8.341, 10.084, 21.983], [4.665, 9.175, 19.328], [6.589, 9.762, 23.794], [8.34, 7.361, 21.79], [8.336, 2.111, 21.783], [6.018, 4.863, 18.188], [5.807, 4.418, 12.108], [5.125, 9.51, 16.75], [4.838, 8.615, 23.372], [1.456, 3.883, 19.394], [6.564, 0.815, 20.02], [1.337, 8.616, 23.375], [1.337, 4.838, 21.985], [9.976, 2.542, 18.19], [4.838, 10.085, 21.98], [8.338, 3.362, 23.369], [7.718, 0.825, 17.549], [8.339, 4.836, 21.983], [9.847, 9.508, 16.853], [4.984, 7.694, 15.753], [3.089, 2.069, 23.739], [3.093, 7.321, 23.747], [4.902, 3.157, 14.227], [6.588, 5.95, 22.274], [2.147, 5.782, 17.537], [8.469, 6.973, 19.4], [7.818, 4.673, 14.142], [4.836, 4.837, 21.984], [6.585, 7.322, 23.742], [6.587, 2.07, 23.737], [10.416, 7.173, 18.224], [10.063, 0.949, 20.159], [4.834, 7.362, 21.787], [9.951, 5.851, 20.223], [4.836, 2.111, 21.783], [10.084, 2.068, 23.742], [1.338, 10.086, 21.982], [3.088, 0.7, 22.268], [1.335, 7.364, 21.793], [2.09, 8.997, 17.129], [8.429, 1.855, 19.234], [8.34, 8.614, 23.373], [1.23, 1.975, 19.527], [3.087, 9.762, 23.795], [1.334, 2.113, 21.785], [4.837, 3.362, 23.369], [10.09, 9.761, 23.798], [10.085, 7.319, 23.751], [1.281, 5.798, 19.343], [10.088, 5.952, 22.277], [3.268, 0.143, 17.053], [1.336, 3.364, 23.371], [6.59, 0.699, 22.267], [3.087, 5.952, 22.276], [6.266, 9.996, 18.406], [3.744, 1.224, 15.467], [9.848, 4.3, 16.196], [5.108, 6.733, 17.718], [5.345, 2.467, 16.101], [4.742, 7.293, 19.671], [4.924, 2.277, 19.736], [6.587, 4.51, 23.797], [3.12, 1.273, 20.034], [4.897, 1.326, 17.87], [4.582, 4.127, 19.395], [6.968, 3.247, 19.115], [10.087, 4.509, 23.799], [3.06, 2.08, 13.517], [3.086, 4.51, 23.799], [1.476, 0.978, 13.503], [1.901, 3.487, 15.417], [8.288, 8.246, 14.256], [2.837, 5.05, 16.001], [7.006, 1.923, 15.01], [6.545, 6.194, 19.991], [4.23, 5.926, 15.134], [6.667, 3.387, 13.44], [10.058, 1.504, 15.466], [6.753, 7.616, 15.033], [9.297, 7.031, 15.431], [1.678, 6.635, 15.167], [8.422, 5.325, 15.926], [0.488, 2.67, 16.542], [1.803, 1.476, 17.566], [0.108, 0.117, 14.273], [4.278, 3.994, 16.884], [1.873, 7.554, 12.582], [7.943, 5.892, 17.772], [0.424, 8.155, 16.63], [8.784, 10.039, 14.475], [0.849, 8.905, 14.638], [3.034, 6.401, 20.123], [8.363, 0.84, 15.786]]}, "structure_after_r2SCAN": {"cell_angstrom": [10.5, 10.5, 29.0], "elements": "O Si O O O O Si O O O Si O O Si O O Si Si Si O O Si O O O Si Si O Si O O O Si O O Si Si O O Si O Si O Si O O O O Si Si O O Si O O Si O O Si O O O O O O O Si O O O Si O O O Hf O O O O O Hf O O Hf O O Hf O O O Hf O O O Hf O O O Hf O Hf O O O O O O O O O O O Hf O O Hf Hf Hf O O Hf O O Hf Hf Hf Hf Hf Hf Hf O O O Hf Hf Hf O O O O O O Hf O O O Ga Ta O O O Ta O O O O Ta Ga O Ga O O O Ta O O O Ga", "tags": "010010001011001101110100101100110100100110001000000100100001011101101111112212221112112212212112212111222112122222112122222121222111111121111212111111111111111111111111", "positions_angstrom": [[7.891, 5.193, 6.34], [8.701, 2.028, 11.159], [6.822, 0.282, 8.07], [1.609, 0.13, 8.02], [1.707, 2.128, 10.21], [0.536, 1.276, 5.899], [8.693, 3.921, 7.004], [8.406, 7.182, 8.041], [3.594, 9.094, 11.591], [0.491, 7.145, 7.933], [8.891, 4.786, 10.072], [7.88, 1.76, 9.824], [2.058, 3.404, 5.39], [9.74, 7.282, 8.98], [9.846, 6.107, 10.095], [6.933, 8.752, 9.95], [4.563, 2.6, 8.278], [2.234, 8.414, 11.143], [1.728, 8.175, 14.028], [7.41, 5.322, 10.365], [5.439, 8.671, 7.773], [10.247, 10.144, 10.312], [3.94, 5.146, 5.251], [1.858, 6.798, 5.66], [2.408, 4.809, 9.6], [4.308, 0.776, 5.95], [5.929, 5.631, 10.92], [1.21, 9.65, 10.795], [6.03, 9.64, 8.924], [7.02, 7.79, 5.867], [6.01, 9.653, 12.216], [4.17, 1.078, 12.26], [7.302, 1.797, 8.336], [9.652, 8.772, 9.677], [4.41, 7.724, 5.505], [0.564, 7.515, 6.337], [6.821, 8.398, 11.544], [9.622, 7.086, 5.709], [4.414, 2.258, 5.201], [2.706, 3.425, 10.431], [7.647, 2.249, 12.372], [1.221, 1.483, 8.822], [6.127, 2.892, 8.376], [3.434, 6.524, 5.987], [3.132, 8.846, 14.47], [3.928, 3.719, 7.324], [5.436, 10.142, 5.592], [4.317, 1.161, 7.542], [8.194, 6.815, 6.461], [3.628, 3.622, 5.735], [8.135, 2.38, 7.052], [6.413, 4.465, 16.177], [0.884, 2.815, 6.319], [3.536, 6.479, 7.597], [10.245, 0.888, 9.237], [1.424, 10.497, 6.398], [8.848, 4.271, 8.565], [2.868, 0.084, 5.662], [5.616, 8.594, 6.156], [9.407, 3.515, 10.986], [0.703, 9.109, 6.08], [5.941, 7.037, 11.711], [2.724, 3.628, 12.014], [4.994, 10.438, 9.904], [10.112, 3.799, 6.231], [4.05, 2.782, 9.778], [3.309, 6.117, 9.189], [1.507, 2.741, 7.835], [4.799, 5.785, 9.774], [9.507, 0.584, 11.533], [4.677, 10.263, 11.505], [2.574, 7.384, 9.936], [7.104, 8.975, 18.734], [8.201, 8.207, 12.337], [9.655, 1.078, 22.0], [7.907, 10.462, 21.713], [4.125, 9.542, 18.962], [6.155, 10.14, 23.525], [7.906, 7.739, 21.521], [7.903, 2.489, 21.514], [5.596, 5.195, 17.924], [5.704, 4.371, 11.918], [4.809, 9.819, 16.473], [4.404, 8.993, 23.102], [0.97, 4.213, 19.14], [6.137, 1.158, 19.79], [0.904, 8.995, 23.106], [0.903, 5.216, 21.716], [9.554, 2.795, 17.904], [4.404, 10.463, 21.71], [7.904, 3.74, 23.1], [7.341, 1.097, 17.376], [7.905, 5.214, 21.713], [9.354, 9.847, 16.569], [4.662, 7.986, 15.513], [2.656, 2.448, 23.469], [2.659, 7.699, 23.478], [4.715, 3.296, 14.026], [6.154, 6.328, 22.004], [1.816, 6.076, 17.363], [8.015, 7.289, 19.164], [7.599, 4.857, 13.932], [4.402, 5.215, 21.714], [6.151, 7.7, 23.473], [6.153, 2.448, 23.467], [10.026, 7.525, 17.987], [9.639, 1.286, 19.908], [4.4, 7.74, 21.518], [9.513, 6.193, 19.961], [4.402, 2.489, 21.513], [9.651, 2.446, 23.472], [0.904, 10.464, 21.713], [2.654, 1.078, 21.998], [0.901, 7.742, 21.523], [1.632, 9.342, 16.931], [8.01, 2.188, 19.01], [7.906, 8.992, 23.104], [0.803, 2.303, 19.255], [2.653, 10.141, 23.526], [0.901, 2.491, 21.516], [4.403, 3.74, 23.099], [9.656, 10.139, 23.529], [9.652, 7.697, 23.482], [0.861, 6.135, 19.11], [9.654, 6.33, 22.007], [2.9, 0.414, 16.899], [0.902, 3.742, 23.102], [6.156, 1.077, 21.998], [2.653, 6.33, 22.006], [5.845, 10.339, 18.174], [3.421, 1.495, 15.308], [9.479, 4.611, 16.033], [4.688, 7.073, 17.454], [5.049, 2.731, 15.923], [4.304, 7.67, 19.4], [4.5, 2.639, 19.486], [6.153, 4.888, 23.527], [2.695, 1.619, 19.775], [4.513, 1.625, 17.667], [4.152, 4.478, 19.128], [6.52, 3.562, 18.824], [9.654, 4.887, 23.529], [2.911, 2.139, 13.338], [2.652, 4.888, 23.529], [1.238, 1.205, 13.287], [1.516, 3.827, 15.246], [8.018, 8.496, 14.128], [2.469, 5.361, 15.807], [6.774, 2.122, 14.937], [6.1, 6.529, 19.733], [3.817, 6.262, 14.871], [6.547, 3.439, 13.344], [9.748, 1.764, 15.173], [6.476, 7.795, 14.87], [9.004, 7.319, 15.278], [1.281, 6.997, 15.08], [8.061, 5.622, 15.702], [0.112, 2.965, 16.275], [1.432, 1.778, 17.321], [-0.257, 0.414, 13.885], [3.941, 4.29, 16.62], [1.652, 7.69, 12.48], [7.533, 6.214, 17.535], [0.0, 8.492, 16.403], [8.422, 10.305, 14.198], [0.452, 9.202, 14.376], [2.625, 6.754, 19.864], [8.167, 0.939, 15.69]]}, "run_times": ["melt and quench of 2 cells with the learned potential PET-MAD, 64 runs (168 atoms): 1,980 to 5,431 s each on 4 vCPUs (AMD EPYC, Intel Xeon).", "r²SCAN relaxation, 128 runs (168 atoms): 87 to 1,129 s each on 16 vCPUs (AMD EPYC, Intel Xeon).", "HSE06 single point, 4 runs (168 atoms): 411 to 964 s each on 16 vCPUs (AMD EPYC, Intel Xeon)."]}